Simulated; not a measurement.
{"formula": "WCoP", "space_group": "Pnma", "property": "surface energy and work function", "of": {"face": "(0 0 1)", "termination": "W, with P at 0.31 Å beneath it as cut"}, "method": {"name": "r²SCAN on a slab", "program": "dft", "known_error": "In our r²SCAN tests, work functions were 0.2 eV too low on average and up to 0.7 (37 faces of 16 crystals), and five elements' mean surface energies within 21% of measurement; compounds' are untested."}, "notes": ["The slab has no spin, so any moment that Co would take up at the face is left out.", "The surface stress is rough: in our test on one face of a metal, it went from 0.8 to 1.9 N/m with the mesh and the thickness.", "The cut breaks 28.0 W–Co (2.75 Å), 18.6 W–P (2.60 Å), 9.3 Co–P (2.20 Å) and 9.3 W–W (3.08 Å) bonds per nm², for the two new faces together.", "The slab is bare and stoichiometric. A learned potential (PET-OMat) chose its cut and starting positions, from which r²SCAN relaxed it. A reconstruction may have been missed, and no other thickness was tried.", "The values leave out spin–orbit coupling.", "The remaining notes are on the crystal's structure and ground state.", "r²SCAN puts the magnetic metals Cr, Fe and Co too low in energy beside many of their compounds, so one that has been made can seem unstable, most of all where that element is among its competing phases."], "structure": {"cell": {"a": 5.751, "b": 3.732, "c": 6.679}, "sites": [["W", "4c", 0.0333, 0.25, 0.1682], ["Co", "4c", 0.1396, 0.25, 0.569], ["P", "4c", 0.2681, 0.25, 0.8786]], "relaxed_in": "r²SCAN", "starting_structure": "a calculated one from the Materials Project", "slab": {"atoms": 24, "thickness_A": 13.4, "surface_cell": {"a": 3.73, "b": 5.75, "gamma": 90.0}}}, "values": {"surface_energy_J_per_m2": 2.59, "work_function_eV": 4.34, "tensile_surface_stress_averaged_over_directions_N_per_m": 2.7, "outer_atoms_move_out_from_slab_middle_A": {"W": -0.24}}, "ground_state": {"method": "r²SCAN", "program": "dft", "energy_above_hull_meV_per_atom": 7, "magnetic_order": "none"}, "run_times": {"this_property": ["The learned potential PET-OMat, first guess at the structure, which DFT may not use (12 atoms): 11 s on 4 vCPUs (AMD EPYC).", "The learned potential PET-OMat, screening and relaxations of candidate slabs, 3 runs (at most 112 atoms): from 46 s (1 face) to 3.0 min (13 faces) on 16 vCPUs (Intel Xeon), summing to 4.8 min.", "r²SCAN relaxation in a fixed cell, 3 runs (cell with vacuum): from 50 s (24 atoms, 70 k-points, 6 steps) to 3.2 min (60 atoms, 24 k-points, 7 steps) on 16 vCPUs (Intel Xeon), summing to 6.8 min.", "r²SCAN single point, 6 runs: from 25 s (24 atoms, 150 k-points, cell with vacuum) to 1.7 min (60 atoms, 54 k-points, cell with vacuum) on 16 vCPUs, summing to 4.9 min.", "Together these used 4.4 vCPU-hours.", "These runs were for 3 cuts of its faces together."]}}